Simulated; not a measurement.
{"formula": "TiV3Al2", "space_group": "P4/nmm", "property": "Bader charges", "method": {"name": "r²SCAN, with Bader's analysis of the density", "program": "our DFT code", "known_error": "In our tests on over 100 crystals, our DFT code's and VASP's mean charges of an element differed by 0.01 e in the median, and by about 0.3 e at most, in perchlorates, where our DFT code's match a calculation with all the electrons."}, "notes": ["Sites are numbered by element in the order of the structure's list, and are given only where an element's atoms differ by 0.05 e or more.", "A Bader charge is not an oxidation state: in a salt it's usually smaller, and in an alloy it also counts how the atoms share the space.", "Our own script averages the atoms' charges, and gives any maximum of the density on a bond between two like atoms of a non-metal or metalloid to those atoms.", "Electrons between the atoms, as in an electride, count as an atom's unless the density has a maximum there.", "The remaining notes are on the crystal's structure and ground state.", "r²SCAN can give a metal moments that are too large, or that the real one lacks, and can choose the wrong order.", "r²SCAN's large moments on V made several metals' volumes over 5% too large in our tests."], "structure": {"origin_choice": 2, "cell": {"a": 4.487, "c": 8.996}, "sites": [["Ti", "2c", 0.25, 0.25, 0.1739], ["V", "2c", 0.25, 0.25, 0.8198], ["V", "4f", 0.75, 0.25, 0.3283], ["Al", "2a", 0.75, 0.25, 0], ["Al", "2c", 0.25, 0.25, 0.5045]], "relaxed_in": "r²SCAN", "starting_structure": "a calculated one from the Alexandria database"}, "values": {"mean_charges_e": {"Ti": 0.84, "V": -0.01, "Al": -0.41}, "charges_of_unlike_sites_e": {"Al1": -0.58, "Al2": -0.24}, "mean_basin_volumes_Å3": {"Ti": 12.1, "V": 14.8, "Al": 16.9}}, "ground_state": {"method": "r²SCAN", "program": "our DFT code", "energy_above_hull_meV_per_atom": 85, "magnetic_order": "antiferromagnetic"}, "run_times": {"this_property": ["Our DFT code, r²SCAN single point with Bader charges (24 atoms, 256 k-points, spin-polarised): 67 s on 16 vCPUs (AMD EPYC)."]}}